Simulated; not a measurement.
{"subject": "Diffusion of one Cu adatom at an A step (with a square microfacet) of Mg(0001)", "series": ["Adatoms at an A step (with a square microfacet) of Mg(0001), in which the adatom changes", "Cu adatoms at an A step (with a square microfacet) of metals' close-packed faces, in which the substrate's metal changes"], "substrate": "The cell has Mg₁₀₈ and one adatom, in 9.53 × 22.60 Å at 90°, and is 26.3 Å high. It was cut from the hcp crystal (a = 3.177 Å in r²SCAN+rVV10, and r²SCAN+rVV10's c/a of 1.618), with close-packed rows along x, and its lowest 54 atoms are held. The slab is the vicinal (1 0 -1 8) face, whose straight steps have no kinks and lie only four or five rows apart. The clean slab was relaxed in each semilocal method, also from one random shake, which found nothing lower by over 0.02 eV. No other reconstruction was tried, whatever the real face does.", "method": {"r²SCAN+rVV10": "Plane-wave PAW in the DFT code, with a cutoff of 450 eV (the middle of a smooth one), 4 × 2 k-points shifted off Γ, Gaussian smearing of 0.15 eV extrapolated to zero, and a dipole correction. Sites and saddles were run without spin, unless a test of each found a lower magnetic state. Each site and saddle is converged to 0.03 eV/Å on DFT's own forces, and each saddle's DFT curvature along its path is negative or nearly zero, unless a doubt says otherwise. Forces had an SCF tolerance of 1e-6 eV an atom, which is looser than the default. Each energy had the default, and the program's search for lower electronic states.", "PBEsol": "Converged in the same way at its own lattice constant (-0.0%), with a cutoff of 420 eV. r²SCAN+rVV10's points didn't give its barriers, so it had a search of its own, from those paths.", "RPBE": "Converged in the same way at its own lattice constant (+1.7%), with a cutoff of 420 eV. Its points began at r²SCAN+rVV10's, and it had no search of its own for other sites or paths.", "search": "The learned potential PET-MAD-S v1.6.0, corrected to this case's 41 r²SCAN+rVV10 points, proposed the structures. From 22 unlike places it found 7 sites and traced 4 paths between sites, and 2 exchanges with one surface atom, of which DFT followed the lowest if it came within about 0.6 eV of the hops. Every energy here is DFT's, but which sites a saddle joins, and the stability of each point in other directions, rest on that corrected potential.", "left_out": "The energies have no zero-point or thermal part, and no spin–orbit coupling. The cell is neutral, and the surface has no defects but those named."}, "known_errors": ["Against 5 measured barriers along steps, r²SCAN+rVV10's median error is 35% (0.27 eV), and against 10 measured Ehrlich–Schwoebel barriers it is 0.15 eV (120% of their mean size), with 0.68 eV the worst. PBEsol's are 39% and 136%, and RPBE's 30% and 98%. Always guessing the median measured value would err by 18% and 0.05 eV (44%), so both miss our marks. It was noticed afterwards that one measured descent probably counts from a trap at the step's brink. Counted so, r²SCAN+rVV10's median error falls to 0.10 eV (85%), which still misses. Real steps have kinks, at which descent can be easier. On flat faces, mostly of metals, r²SCAN+rVV10's barriers have a median error of 26% against 87 measurements, which misses our mark of 20%.", "Against 26 measured adsorption energies of metal atoms, nearly all on metals, r²SCAN+rVV10's median error is 26% (0.53 eV; always guessing the measured median gives 15%), and it binds too strongly in 21. That misses our mark of 10%.", "A harder search from other starts, begun on another potential, was made for 7 random cases of this sort (1 slower one had not ended, and may do worse). It changed none of 27 barriers by over 0.03 eV, and 1 more had a value in only one of the searches. Rearranged structures are only met by chance, and it met one over 0.1 eV below the usual search's lowest in none of those cases.", "In 4 random cases at steps, one more layer with a finer k-mesh and more vacuum changed barriers by a mean of 0.02 eV (4% of their mean size) and at most 0.05 eV, and adsorption energies by a mean of 0.01 eV (1% or less of their mean size) and at most 0.01 eV. It changed one case's Ehrlich–Schwoebel barriers by more, from +0.09 to -0.06 eV by a hop, and from -0.07 to -0.16 by exchange. Wider terraces weren't tried. "], "meanings": "An adsorption energy is from the clean slab and the free atom, and is negative where the atom binds. The terrace's hop runs along the step, between the first and second rows behind the edge's own. A barrier for descending counts from the lowest site at the brink, or from the terrace's if the brink has none. An Ehrlich–Schwoebel barrier is the descent's saddle less that of the terrace's hop. In an exchange the adatom takes the place of an atom of the edge, and pushes it out to the step's foot. Exchange on the terrace and along the foot isn't covered, though on some (100) faces it is the terrace's easier move. Here the descents count from the brink in r²SCAN+rVV10 and RPBE, but from the terrace in PBEsol, so those barriers aren't like for like.", "doubts": ["Some of these results are doubtful; see the notes after them."], "energies_eV": {"barrier for hopping on the terrace": {"r²SCAN+rVV10": 0.049, "PBEsol": 0.034, "RPBE": 0.028}, "barrier for hopping along the step's foot": {"r²SCAN+rVV10": 0.562, "PBEsol": 0.533, "RPBE": 0.451}, "barrier for descending by a hop": {"r²SCAN+rVV10": 0.353, "PBEsol": 0.292, "RPBE": 0.209}, "Ehrlich–Schwoebel barrier, by a hop": {"r²SCAN+rVV10": 0.257, "PBEsol": 0.258, "RPBE": 0.098}, "barrier for descending by exchange": {"r²SCAN+rVV10": 0.002, "PBEsol": 0.03, "RPBE": 0.014}, "Ehrlich–Schwoebel barrier, by exchange": {"r²SCAN+rVV10": -0.094, "PBEsol": -0.004, "RPBE": -0.097}, "energy at the step's foot, from the terrace": {"r²SCAN+rVV10": -0.847, "PBEsol": -0.839, "RPBE": -0.691}, "adsorption energy at the step's foot": {"r²SCAN+rVV10": -3.52, "PBEsol": -3.558, "RPBE": -2.812}}, "not_found": ["The adsorption energy in the rearranged structure isn't given in r²SCAN+rVV10, as a structure that it uses has a whole endless row of the surface slid along, which only so small a cell allows."], "agreement_between_methods": ["The barrier for hopping along the step's foot spans 0.111 eV among these 3 methods, or 22% of their mean size.", "The adsorption energy at the step's foot spans 0.746 eV among these 3 methods, or 23% of their mean size.", "Of descent by a hop and descent by exchange, descent by exchange is lower in r²SCAN+rVV10, PBEsol and RPBE.", "They agree on the sign of each energy that more than one of them gives."], "rates_per_second": {"about": "At 25, 100, 250 and 400 °C, for crossing one copy of that saddle from the site that its barrier counts from, by transition-state theory with no tunnelling or recrossing. Every method takes r²SCAN+rVV10's prefactors, which treat the adatom alone, on a held slab, as a quantum harmonic oscillator. The prefactors haven't been checked against measurements, and an error of 0.1 eV in a barrier changes a rate 49-fold at 25 °C and 5.6-fold at 400 °C.", "hopping on the terrace": {"prefactor": "1.2e12, 1.2e12, 1.2e12, 1.2e12 (from vibrations of 1.1, 3.5 and 4.0 THz at the site, and 3.5 and 3.9 THz across the saddle)", "note": "The barrier is under 3 kT from 25 °C in r²SCAN+rVV10, PBEsol and RPBE. The motion is then no longer by separate hops, and the rate is only a scale.", "r²SCAN+rVV10": "1.8e11, 2.6e11, 4.0e11, 5.1e11", "PBEsol": "3.2e11, 4.1e11, 5.6e11, 6.6e11", "RPBE": "4.0e11, 5.0e11, 6.4e11, 7.3e11", "fastest_over_slowest": "2.3, 1.9, 1.6, 1.4"}, "hopping along the step's foot": {"prefactor": "3.7e12, 3.7e12, 3.7e12, 3.7e12 (from vibrations of 2.7, 3.7 and 3.8 THz at the site, and 2.5 and 4.2 THz across the saddle)", "r²SCAN+rVV10": "1.2e3, 9.4e4, 1.4e7, 2.3e8", "PBEsol": "3.6e3, 2.3e5, 2.7e7, 3.7e8", "RPBE": "8.8e4, 3.0e6, 1.7e8, 1.5e9", "fastest_over_slowest": "75, 32, 12, 6.8"}, "descending by a hop": {"prefactor": "2.6e12, 2.6e12, 2.5e12, 2.5e12 (from vibrations of 2.6, 2.8 and 4.0 THz at the site, and 3.0 and 3.9 THz across the saddle)", "r²SCAN+rVV10": "2.8e6, 4.4e7, 1.0e9, 5.8e9", "PBEsol": "3.0e7, 2.9e8, 3.9e9, 1.7e10", "RPBE": "7.5e8, 3.8e9, 2.5e10, 6.9e10", "fastest_over_slowest": "2.7e2, 88, 24, 12"}, "descending by exchange": {"prefactor": "1.2e12, 1.2e12, 1.2e12, 1.2e12 (assumed to be that for hopping on the terrace, so these rates may be tenfold off or more)", "note": "The barrier is under 3 kT from 25 °C in r²SCAN+rVV10, PBEsol and RPBE. The motion is then no longer by separate hops, and the rate is only a scale.", "r²SCAN+rVV10": "1.1e12, 1.1e12, 1.1e12, 1.1e12", "PBEsol": "3.7e11, 4.7e11, 6.1e11, 7.1e11", "RPBE": "6.9e11, 7.7e11, 8.7e11, 9.3e11", "fastest_over_slowest": "3, 2.4, 1.9, 1.6"}}, "sites_and_saddles_in_r²SCAN+rVV10": {"terrace site": {"nearest_neighbours_A": "2 Mg at 2.46, 1 Mg at 2.81", "distance_beyond_the_edge's_row_A": -5.5, "height_over_the_edge's_row_A": 1.64, "most_displaced_atom_of_the_slab": "Mg, by 0.28 Å", "adatom's_Hirshfeld_moment_muB": 0.0, "change_in_the_work_function_eV": -0.01, "atoms_around_the_adatom_A": "Cu 0.00 0.00 0.00; Mg -1.74 0.52 -1.66; Mg 1.75 0.52 -1.66; Mg 0.00 -2.09 -1.87; Mg 0.00 2.89 -0.70; Mg 0.00 0.26 -4.24"}, "saddle on the terrace": {"energy_over_the_terrace_site_eV": 0.049, "nearest_neighbours_A": "1 Mg at 2.47, 1 Mg at 2.48, 1 Mg at 2.70", "distance_beyond_the_edge's_row_A": -3.81, "height_over_the_edge's_row_A": 1.65, "most_displaced_atom_of_the_slab": "Mg, by 0.26 Å", "adatom's_Hirshfeld_moment_muB": 0.0, "change_in_the_work_function_eV": -0.01, "adatom's_rough_share_of_the_motion_along_the_path": 0.71, "atoms_around_the_adatom_A": "Cu 0.00 0.00 0.00; Mg 0.56 -1.25 -2.05; Mg -1.23 1.67 -1.35; Mg 1.99 1.44 -1.13; Mg -2.57 -1.11 -1.72; Mg 0.44 4.14 -0.70; Mg 0.47 1.30 -3.99"}, "site at the brink": {"energy_over_the_terrace_site_eV": -0.047, "nearest_neighbours_A": "3 Mg at 2.53", "distance_beyond_the_edge's_row_A": -0.82, "height_over_the_edge's_row_A": 1.66, "most_displaced_atom_of_the_slab": "Mg, by 0.14 Å", "adatom's_Hirshfeld_moment_muB": 0.0, "change_in_the_work_function_eV": 0.01, "atoms_around_the_adatom_A": "Cu 0.00 0.00 0.00; Mg 1.63 1.31 -1.42; Mg -0.02 -1.45 -2.07; Mg -1.65 1.30 -1.42; Mg 3.14 -1.40 -1.89; Mg -3.17 -1.40 -1.89"}, "saddle of the descent by a hop": {"energy_over_the_terrace_site_eV": 0.306, "nearest_neighbours_A": "1 Mg at 2.50, 1 Mg at 2.51", "distance_beyond_the_edge's_row_A": 0.93, "height_over_the_edge's_row_A": 1.72, "most_displaced_atom_of_the_slab": "Mg, by 0.08 Å", "adatom's_Hirshfeld_moment_muB": 0.0, "change_in_the_work_function_eV": 0.02, "adatom's_rough_share_of_the_motion_along_the_path": 0.94, "atoms_around_the_adatom_A": "Cu 0.00 0.00 0.00; Mg 1.62 -0.46 -1.85; Mg -1.63 -0.46 -1.85; Mg 0.00 -3.11 -2.42; Mg 0.00 -0.63 -4.51; Mg 1.58 2.06 -3.80; Mg -1.58 2.06 -3.80"}, "saddle of the descent by exchange": {"energy_over_the_terrace_site_eV": -0.046, "nearest_neighbours_A": "1 Mg at 2.49, 1 Mg at 2.51, 1 Mg at 2.59", "distance_beyond_the_edge's_row_A": -0.87, "height_over_the_edge's_row_A": 1.63, "most_displaced_atom_of_the_slab": "Mg, by 0.29 Å", "adatom's_Hirshfeld_moment_muB": 0.0, "change_in_the_work_function_eV": 0.01, "adatom's_rough_share_of_the_motion_along_the_path": 0.57, "atoms_around_the_adatom_A": "Cu 0.00 0.00 0.00; Mg -1.44 1.47 -1.41; Mg 0.29 -1.43 -2.05; Mg 1.83 1.25 -1.32; Mg -2.84 -1.32 -1.81; Mg 3.45 -1.38 -1.86; Mg 0.25 1.12 -4.03"}, "site at the step's foot": {"energy_over_the_terrace_site_eV": -0.847, "nearest_neighbours_A": "2 Mg at 2.53, 2 Mg at 2.65, 1 Mg at 2.95", "distance_beyond_the_edge's_row_A": 2.19, "height_over_the_edge's_row_A": -0.69, "most_displaced_atom_of_the_slab": "Mg, by 0.26 Å", "adatom's_Hirshfeld_moment_muB": 0.0, "change_in_the_work_function_eV": 0.06, "atoms_around_the_adatom_A": "Cu 0.00 0.00 0.00; Mg 1.69 0.29 -1.86; Mg -1.70 0.29 -1.85; Mg 1.59 -2.10 0.26; Mg -1.59 -2.10 0.26; Mg 0.00 2.77 -0.99; Mg 0.00 -2.34 -2.43"}, "saddle along the step's foot": {"energy_over_the_terrace_site_eV": -0.285, "nearest_neighbours_A": "1 Mg at 2.42, 1 Mg at 2.75, 1 Mg at 2.76, 1 Mg at 2.82", "distance_beyond_the_edge's_row_A": 3.19, "height_over_the_edge's_row_A": -0.71, "most_displaced_atom_of_the_slab": "Mg, by 0.45 Å", "adatom's_Hirshfeld_moment_muB": 0.0, "change_in_the_work_function_eV": 0.04, "adatom's_rough_share_of_the_motion_along_the_path": 0.78, "atoms_around_the_adatom_A": "Cu 0.00 0.00 0.00; Mg 0.00 -0.74 -2.31; Mg 1.55 1.90 -1.26; Mg -1.55 1.90 -1.26; Mg 0.00 -2.82 -0.02; Mg 3.15 -0.71 -1.90; Mg -3.15 -0.71 -1.90"}, "rearranged structure": {"nearest_neighbours_A": "1 Mg at 2.51, 1 Mg at 2.52, 2 Mg at 2.54, 1 Mg at 2.56, 1 Mg at 2.57", "distance_beyond_the_edge's_row_A": -0.76, "height_over_the_edge's_row_A": -0.78, "most_displaced_atom_of_the_slab": "Mg, by 2.01 Å, with its neighbours 1 Cu at 2.52, 1 Mg at 2.96, 1 Mg at 3.10 Å", "adatom's_Hirshfeld_moment_muB": 0.0, "change_in_the_work_function_eV": 0.0, "atoms_around_the_adatom_A": "Cu 0.00 0.00 0.00; Mg 1.74 1.28 1.26; Mg -1.89 1.16 1.20; Mg -1.71 0.46 -1.82; Mg 1.74 0.47 -1.79; Mg -1.61 -1.94 0.46; Mg 1.70 -1.87 0.47; Mg -0.02 2.92 -0.84; Mg 0.03 -2.11 -2.21"}}, "clean_surface": {"work_function_eV": {"r²SCAN+rVV10": 3.79, "PBEsol": 3.72, "RPBE": 3.6}}, "free_atom": {"moment_muB": {"r²SCAN+rVV10": 1.0, "PBEsol": 1.0, "RPBE": 1.0}}, "notes_on_the_results": {"doubts": ["The search met a structure in which the atom has gone beneath the surface, or displaced or reacted with its atoms, and which is 0.09 eV lower in r²SCAN+rVV10 and 0.16 eV lower in PBEsol. So any barriers are those of a metastable adatom, and the barrier to that structure, which wasn't calculated, may be lower."]}, "run_times": ["r²SCAN+rVV10 relaxation of a bulk metal in the DFT code (2 atoms): 15 s on 8 vCPUs (AMD EPYC).", "r²SCAN+rVV10 relaxation of a clean slab (108 atoms): 662 s on 16 vCPUs (Intel Xeon 6975P-C).", "search for sites and paths on the learned potential PET-MAD-S v1.6.0 (109 atoms): 352 s on 8 vCPUs (Intel Xeon).", "r²SCAN+rVV10 single points that steer the search in the DFT code, 7 runs (109 atoms): 11 to 19 s each on one H100.", "search for sites and paths on the learned potential PET-MAD-S v1.6.0, corrected to the DFT points so far, 9 runs (109 atoms): 167 to 1,042 s each on 8 vCPUs (AMD EPYC, Intel Xeon).", "r²SCAN+rVV10 points that settle a minimum, and its search for lower states, in the DFT code, 7 runs (109 atoms): 33 to 49 s each on one H100.", "r²SCAN+rVV10 points that settle a saddle, and its search for lower states, in the DFT code, 5 runs (109 atoms): 37 to 45 s each on one H100.", "r²SCAN+rVV10 single point of a clean slab, with the search for lower states, in the DFT code (108 atoms): 617 s on 16 vCPUs (AMD EPYC).", "r²SCAN+rVV10 states of a free atom in the DFT code (1 atoms): 31 s on 8 vCPUs (AMD EPYC).", "r²SCAN+rVV10 single points for the adatom's vibrations in the DFT code, 6 runs (109 atoms): 23 to 33 s each on one H100.", "PBEsol relaxation of a bulk metal in the DFT code (2 atoms): 7 s on 8 vCPUs (AMD EPYC).", "PBEsol relaxation of a clean slab, 2 runs (108 atoms): 31 to 399 s each on 16 vCPUs (AMD EPYC, AMD EPYC 9755).", "PBEsol single point of a clean slab, with the search for lower states, in the DFT code (108 atoms): 446 s on 16 vCPUs (Intel Xeon 6975P-C).", "PBEsol states of a free atom in the DFT code (1 atoms): 11 s on 8 vCPUs (AMD EPYC).", "PBEsol points that settle a minimum, and its search for lower states, in the DFT code, 5 runs (109 atoms): 25 to 57 s each on one H100.", "PBEsol points that settle a saddle, and its search for lower states, in the DFT code, 6 runs (109 atoms): 27 to 67 s each on one H100.", "PBEsol single points that steer the search in the DFT code, 4 runs (109 atoms): 10 to 17 s each on one H100.", "RPBE relaxation of a bulk metal in the DFT code (2 atoms): 7 s on 8 vCPUs (AMD EPYC).", "RPBE relaxation of a clean slab, 2 runs (108 atoms): 67 to 487 s each on 16 vCPUs (Intel Xeon).", "RPBE single point of a clean slab, with the search for lower states, in the DFT code (108 atoms): 505 s on 16 vCPUs (AMD EPYC 9755).", "RPBE states of a free atom in the DFT code (1 atoms): 11 s on 8 vCPUs (AMD EPYC).", "RPBE points that settle a minimum, and its search for lower states, in the DFT code, 5 runs (109 atoms): 26 to 30 s each on one H100.", "RPBE points that settle a saddle, and its search for lower states, in the DFT code, 5 runs (109 atoms): 31 to 47 s each on one H100."]}